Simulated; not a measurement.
{"formula": "Sc2ZrGa4", "space_group": "Immm", "property": "altermagnetism and spin splitting", "method": {"name": "r²SCAN", "program": "dft", "known_error": "Its classing of a given order agreed with a second analysis for all 137 antiferromagnets in our tests, so it is as sure as the calculated order and structure."}, "caution": "The crystal's structure or ground state is in some doubt; see the notes after the results.", "values": {"is_altermagnet": false, "largest_spin_moment_within_a_sphere_μB": 0.18}, "structure": {"cell": {"a": 3.825, "b": 3.96, "c": 17.481}, "sites": [["Sc", "4i", 0, 0, 0.3122], ["Zr", "2b", 0, 0.5, 0.5], ["Ga", "4i", 0, 0, 0.148], ["Ga", "4j", 0.5, 0, 0.4329]], "relaxed_in": "r²SCAN", "starting_structure": "a calculated one from the Alexandria database"}, "ground_state": {"method": "r²SCAN", "program": "dft", "energy_above_hull_meV_per_atom": 44, "magnetic_order": "antiferromagnetic", "kind_of_order_is_decided_in_this_method": false}, "notes_on_the_results": {"notes": ["In the calculated order, spins are parallel out to 6.45 Å, and opposed in all of the Sc–Sc pairs at 6.57 Å and in none at 6.61 Å. The real crystal's pattern can be another.", "It isn't an altermagnet, since a translation takes one spin's atoms to the other's, which makes the two spins' bands the same at every k-point. None of the orders that were searched is one.", "The remaining notes are on the crystal's structure and ground state.", "The magnetic order is undecided, since the lowest states are too close to rank with confidence. DFT often gives a metal weak moments that the real one lacks, so this one's may not be real."]}}